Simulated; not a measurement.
{"title": "F* + H* → HF(g), at an atom of a step's edge and the lower terrace's nearest (Si–F and C–H) on otherwise H-covered 4H-SiC(000-1) with bilayer steps", "sort": "recombinative desorption", "process": "epitaxy on 4H-SiC from the vapour, or its doping, pretreatment or contamination", "equation": "F* + H* → HF(g)", "surface": "H-covered 4H-SiC(000-1) with bilayer steps: the face that ends in C, with a strip of the top bilayer, four zigzag chains wide, that runs along ⟨11-20⟩ and repeats every eight. The slab is two atomic layers thinner between the strips. The site is at the edge that ends in atoms with one dangling bond each. At the other edge, a top atom of Si is bonded to the lower terrace, and one of C bears two H. The terraces are far narrower than an off-axis wafer's, and only one of the polytype's two sorts of bilayer is on top. Each dangling bond bears H, except at the reacting site. The site is an atom of a step's edge and the lower terrace's nearest (Si and C), of which the first bears F and the second H. In the equation, * marks a group on the surface.", "series": [{"series": "recombinative desorption, as the reaction changes (crystal: 4H-SiC; face: (000-1) with bilayer steps; cover of the other sites: H; site: an atom of a step's edge and the lower terrace's nearest)", "what_changes": "the reaction", "here": "F* + H* → HF(g), at an atom of a step's edge and the lower terrace's nearest (Si–F and C–H)"}, {"series": "recombinative desorption, as the face changes (reaction: F* + H* → HF(g); crystal: 4H-SiC; cover of the other sites: H; site: an atom of a step's edge and the lower terrace's nearest)", "what_changes": "the face", "here": "(000-1) with bilayer steps, at an atom of a step's edge and the lower terrace's nearest (Si–F and C–H)"}, {"series": "recombinative desorption, as the site changes (reaction: F* + H* → HF(g); crystal: 4H-SiC; face: (000-1) with bilayer steps; cover of the other sites: H)", "what_changes": "the site", "here": "at an atom of a step's edge and the lower terrace's nearest (Si–F and C–H)"}], "method": {"slab": "The slab has 6 atomic layers, and was built at the bulk's r²SCAN+rVV10 lattice constants. Its lowest two layers are held, as is the underside's ending of H. The top's reconstruction and cover were chosen, and weren't tested against others. For this record DFT relaxed all but the 96 held atoms of the slab's 232 (Si₈₀C₈₀H₇₁F), in a periodic cell of 12.30 by 21.30 Å at 90° (2.62 nm²) that is 20 Å high.", "dft": "Plane-wave PAW DFT in our DFT code, with a cutoff of 570 eV (around which the plane waves fade out), the single k-point (0.25, 0.25), Gaussian smearing of 0.02 eV and a dipole correction. Each gas is one molecule in a box, at the same cutoff. Structures were converged on r²SCAN+rVV10's own forces, to 0.03 eV/Å unless a doubt says otherwise, by our optimiser, in which a learned potential only chooses the next point. Each energy is then a single point with a search for lower electronic states, magnetic ones included. The values in HSE06-D3(BJ), rev-vdW-DF2 and RPBE are such single points on r²SCAN+rVV10's structures, and not those methods' own minima or saddles. RPBE has no dispersion term, so can put a state that dispersion binds, as it does a large adsorbed molecule, far too high. The values on a finer k-mesh are single points on the same structures. VASP 6.6.1 repeated r²SCAN+rVV10's single points, with its own PAW datasets and a cutoff of 600 eV.", "search": "Paths were searched with the potential PET-MAD (PET-MAD-S 1.6, learned from r²SCAN without spin), with D3(BJ) added. From 1 choice of reacting atoms it relaxed 95 poses with the bonds half made, tried to climb from 1 of them to saddles, and drove the bonds from 10 other starts, and found 10 paths, repeats included. One of the lowest paths was then tried in DFT. Each saddle has a negative curvature in DFT, and was followed down on both sides. A lower path, or another reaction altogether, may exist.", "clusters": "A value “on a cluster” is the slab's in HSE06-D3(BJ), plus the named method's less HSE06-D3(BJ)'s on C8H25FSi8, which is cut from each structure around the reacting atoms, with H on its 19 cut bonds. A gas is its own cluster. Those runs are our DFT code's, all-electron and scalar-relativistic, with the functionals in x2c-TZVPPall with added diffuse functions, and with no counterpoise correction. Whatever the cluster leaves out, such as most of a molecule's binding by dispersion, stays the hybrid's. As a test of the cut, the change from r²SCAN+rVV10 to HSE06-D3(BJ) in the barrier differs by 0.00 eV between cluster and slab, or 0% of that value.", "zero_point_terms": "They are harmonic, from the vibrations of 12 atoms at and around the reacting bonds, with all the others held. Each is for r²SCAN+rVV10's own states, and needn't suit a method whose value is between others."}, "known_errors": ["This sort of step missed our check against measurements. Against 6 measured barriers to the desorption of H₂ from Si, Ge and diamond, and of HCl and HBr from Ge, with zero-point terms added and the lowest of our mechanisms for each, r²SCAN+rVV10 was off by 0.33 eV on average (15% of their mean size), and too high in 4. On the same structures the error was 0.34 eV (15%) in HSE06-D3(BJ), 0.43 eV (19%) in rev-vdW-DF2, 0.49 eV (21%) in RPBE. Of 8 differences over 0.3 eV between those cases, r²SCAN+rVV10 had the right sign in 8, and was off by 0.63 eV (39%) on average. Most of the references rest on desorption peaks with an assumed prefactor, and are uncertain by about 15%. The largest misses, on diamond, are each for one mechanism. ", "In 94 random steps of this kind, a second search with two to four times the tries found a path more than 0.1 eV lower, or one with no barrier, in 6, where barriers averaged 1.0 eV. Six slower ones hadn't ended, and neither search can find a mechanism that wasn't among its routes.", "On our structures, mostly of non-metals, VASP's single points repeated 133 of r²SCAN+rVV10's barriers to 0.008 eV on average (1% of their mean size), and 159 reaction energies to 0.012 eV (1%). A finer k-mesh moved such values by under 0.01 eV on average (under 1%), and by 0.17 eV at most.", "Energies are electronic ones, extrapolated to no smearing, with no zero-point, thermal or entropy terms and no spin–orbit coupling. They hold for this slab and coverage, and the slab's size wasn't varied for this case."], "doubts": ["Some of these results are doubtful; see the notes after them."], "reacting_bonds": {"site_and_mechanism": "the two groups join and leave", "bonds_to_form": ["F231–H232"], "bonds_to_break": ["C42–H232"], "bonds_free_to_break_or_stay": ["Si19–F231"]}, "outcome": "One saddle was found on the path. The path's largest rise is from the surface before the step to the products apart.", "values": [{"quantity": "barrier", "definition": "The energy of the saddle less that of the surface before the step.", "eV": {"r²SCAN+rVV10": 4.78, "HSE06-D3(BJ)": 4.77, "rev-vdW-DF2": 4.57, "RPBE": 4.53, "ωB97M-V on a cluster": 4.81, "r²SCAN+rVV10 on a finer k-mesh": 4.78, "r²SCAN+rVV10 in VASP": 4.79}, "agreement": "The slab's 3 methods with dispersion span 0.21 eV, or 4% of r²SCAN+rVV10's value.", "zero_point_term_to_add_eV": {"r²SCAN+rVV10": -0.08}}, {"quantity": "reverse barrier", "definition": "The energy of the saddle less that of the path's end.", "eV": {"r²SCAN+rVV10": 0.03, "HSE06-D3(BJ)": 0.02, "rev-vdW-DF2": 0.04, "RPBE": 0.03, "ωB97M-V on a cluster": 0.02, "r²SCAN+rVV10 on a finer k-mesh": 0.03, "r²SCAN+rVV10 in VASP": 0.03}, "agreement": "The slab's 3 methods with dispersion span 0.02 eV.", "zero_point_term_to_add_eV": {"r²SCAN+rVV10": -0.01}}, {"quantity": "largest rise", "definition": "Each method's own largest rise from one state to a later one, between the reactants and the products, among the states that it calculated. In r²SCAN+rVV10 it's from the surface before the step to the products apart.", "eV": {"r²SCAN+rVV10": 5.08, "HSE06-D3(BJ)": 5.11, "rev-vdW-DF2": 4.88, "RPBE": 4.53, "ωB97M-V on a cluster": null, "r²SCAN+rVV10 on a finer k-mesh": 5.08, "r²SCAN+rVV10 in VASP": 5.07}, "agreement": "The slab's 3 methods with dispersion span 0.23 eV, or 5% of r²SCAN+rVV10's value.", "zero_point_term_to_add_eV": {"r²SCAN+rVV10": -0.15}}, {"quantity": "reaction energy", "definition": "The energy of the products apart less that of the surface before the step. It's negative where the step releases energy. The surface after is the lowest of 2 relaxed forms.", "eV": {"r²SCAN+rVV10": 5.08, "HSE06-D3(BJ)": 5.11, "rev-vdW-DF2": 4.88, "RPBE": 4.45, "ωB97M-V on a cluster": null, "r²SCAN+rVV10 on a finer k-mesh": 5.08, "r²SCAN+rVV10 in VASP": 5.07}, "agreement": "The slab's 3 methods with dispersion agree on the sign, and span 0.23 eV, or 5% of r²SCAN+rVV10's value. RPBE, without dispersion, has the same sign as r²SCAN+rVV10.", "zero_point_term_to_add_eV": {"r²SCAN+rVV10": -0.15}}, {"quantity": "reaction energy before anything leaves", "definition": "The energy of the path's end less that of the surface before the step.", "eV": {"r²SCAN+rVV10": 4.75, "HSE06-D3(BJ)": 4.75, "rev-vdW-DF2": 4.53, "RPBE": 4.5, "ωB97M-V on a cluster": 4.79, "r²SCAN+rVV10 on a finer k-mesh": 4.75, "r²SCAN+rVV10 in VASP": 4.76}, "agreement": "The slab's 3 methods with dispersion agree on the sign, and span 0.22 eV, or 5% of r²SCAN+rVV10's value. RPBE, without dispersion, has the same sign as r²SCAN+rVV10.", "zero_point_term_to_add_eV": {"r²SCAN+rVV10": -0.06}}, {"quantity": "desorption energy of what leaves", "definition": "The energy of the products apart less that of the path's end. It includes the surface's relaxation afterwards, and no barrier to it was searched for.", "eV": {"r²SCAN+rVV10": 0.33, "HSE06-D3(BJ)": 0.36, "rev-vdW-DF2": 0.35, "RPBE": -0.05, "ωB97M-V on a cluster": null, "r²SCAN+rVV10 on a finer k-mesh": 0.33, "r²SCAN+rVV10 in VASP": 0.31}, "agreement": "The slab's 3 methods with dispersion agree on the sign, and span 0.03 eV, or 9% of r²SCAN+rVV10's value. RPBE, without dispersion, has the opposite sign to r²SCAN+rVV10.", "zero_point_term_to_add_eV": {"r²SCAN+rVV10": -0.08}}], "rate_constants": {"about": "log₁₀ of rates in s⁻¹ over one saddle at one site, by harmonic transition-state theory. Each takes its method's energies, and r²SCAN+rVV10's quantum vibrations of the atoms that the zero-point terms cover, with those under 50 cm⁻¹ raised to that. The spread is that of the methods with dispersion. It isn't the whole error, since tunnelling, other paths, anharmonic motion and the other atoms' entropy are left out. None is given where a barrier is too low for the theory, or from a molecule that the method binds by under 3kT. They haven't been checked against measurements, and aren't rates of growth or etching.", "tables": [{"of": "From the surface before the step over the saddle. The products lie above this saddle, so the whole step can be far slower.", "rates": [{"celsius": 1100, "log10_per_second": {"r²SCAN+rVV10": -3.4, "HSE06-D3(BJ)": -3.4, "rev-vdW-DF2": -2.6, "RPBE": -2.5, "ωB97M-V on a cluster": -3.5}, "spread_in_decades": 0.9}, {"celsius": 1350, "log10_per_second": {"r²SCAN+rVV10": -0.7, "HSE06-D3(BJ)": -0.7, "rev-vdW-DF2": 0.0, "RPBE": 0.1, "ωB97M-V on a cluster": -0.8}, "spread_in_decades": 0.8}, {"celsius": 1600, "log10_per_second": {"r²SCAN+rVV10": 1.3, "HSE06-D3(BJ)": 1.3, "rev-vdW-DF2": 1.9, "RPBE": 2.0, "ωB97M-V on a cluster": 1.2}, "spread_in_decades": 0.7}]}]}, "notes": ["ωB97M-V on a cluster gave no energy for the surface after the step. A closed shell or a doublet on the cluster can't stand for the slab's spin."], "states": {"about": "All of these are r²SCAN+rVV10's, unless a key names another method. An atom's number is its place in the cell, and a bonded neighbour is any atom within about 1.3 times the sum of the covalent radii, which at a saddle can be a mere contact. Energies count from the surface before the step, with any arriving gas far away. An imaginary wavenumber is from DFT's curvature along a direction that the optimiser's model gave, so its size is a lower limit. Stiff vibrations are the harmonic ones above 1300 cm⁻¹, of the atoms around the reacting bonds alone. Atoms' moments are Hirshfeld's. A slab's gap and edges are those of the whole thin slab at its k-points, surface states and underside included, so they aren't the material's own. Those points omit Γ, so they can overstate even the slab's gap, and serve only to compare states. Where a molecule has no bound empty level, its LUMO is a state of its box. The dipole is the whole cell's, and is positive where its positive end is on top.", "in_order": [{"state": "the surface before the step", "is": "a minimum", "energy_eV": 0.0, "lengths_Å": {"F231–H232": 2.42, "C42–H232": 1.1, "Si19–F231": 1.62}, "stiff_vibrations_per_cm": [3009, 3009, 3022], "bonded_neighbours_Å": {"Si19": "F231 1.62, C3 1.85, C2 1.85, C47 1.86", "C42": "H232 1.10, Si74 1.87, Si75 1.87, Si70 1.87", "F231": "Si19 1.62", "H232": "C42 1.10"}, "bader_charges_e": {"Si19": 3.04, "C42": -2.21, "F231": -0.89, "H232": 0.04}, "gap_eV": {"r²SCAN+rVV10": 3.29, "HSE06-D3(BJ)": 3.9}, "band_edges_from_the_vacuum_eV": {"r²SCAN+rVV10": {"highest_filled": -4.58, "lowest_empty": -1.29}, "HSE06-D3(BJ)": {"highest_filled": -4.98, "lowest_empty": -1.09}}, "dipole_e_Å": 2.44}, {"state": "the path's start", "is": "a minimum", "energy_eV": 0.0, "lengths_Å": {"F231–H232": 2.42, "C42–H232": 1.1, "Si19–F231": 1.62}}, {"state": "the saddle", "is": "a saddle", "energy_eV": 4.78, "lengths_Å": {"F231–H232": 0.95, "C42–H232": 3.7, "Si19–F231": 2.01}, "angles_deg": {"C42–H232–F231": 63, "Si19–F231–H232": 106}, "imaginary_wavenumber_per_cm": 342, "stiff_vibrations_per_cm": [3024, 3033, 3468], "bonded_neighbours_Å": {"Si19": "C47 1.80, C2 1.81, C3 1.83, F231 2.01", "C42": "Si75 1.79, Si74 1.80, Si70 1.82", "F231": "H232 0.95, Si19 2.01", "H232": "F231 0.95"}, "bader_charges_e": {"Si19": 2.91, "C42": -2.81, "F231": -0.79, "H232": 0.73}, "gap_eV": {"r²SCAN+rVV10": 1.89, "HSE06-D3(BJ)": 2.43}, "dipole_e_Å": 2.86}, {"state": "the path's end", "is": "a minimum", "energy_eV": 4.75, "lengths_Å": {"F231–H232": 0.99, "C42–H232": 4.1, "Si19–F231": 1.98}, "stiff_vibrations_per_cm": [2776, 3019, 3032], "bonded_neighbours_Å": {"Si19": "C47 1.81, C2 1.82, C3 1.83, F231 1.98", "C42": "Si75 1.79, Si74 1.80, Si70 1.82", "F231": "H232 0.99, Si19 1.98", "H232": "F231 0.99"}, "bader_charges_e": {"Si19": 2.92, "C42": -2.81, "F231": -0.79, "H232": 0.7}, "gap_eV": {"r²SCAN+rVV10": 1.93, "HSE06-D3(BJ)": 2.48}, "dipole_e_Å": 2.87}, {"state": "the surface after the step", "is": "a minimum", "stiff_vibrations_per_cm": [3015, 3017], "bonded_neighbours_Å": {"Si19": "C2 1.87, C47 1.87, C3 1.87", "C42": "Si75 1.83, Si74 1.84, Si70 1.84"}, "bader_charges_e": {"Si19": 2.2, "C42": -2.34}, "moments_muB": {"cell": 0.0, "C42": -0.55, "Si19": 0.52}, "gap_eV": {"r²SCAN+rVV10": 0.95, "HSE06-D3(BJ)": 1.43}, "band_edges_from_the_vacuum_eV": {"r²SCAN+rVV10": {"highest_filled": -3.81, "lowest_empty": -2.87}, "HSE06-D3(BJ)": {"highest_filled": -4.04, "lowest_empty": -2.61}}, "dipole_e_Å": 2.49}, {"state": "the leaving gas", "is": "a molecule of HF", "lengths_Å": {"F231–H232": 0.92}, "stiff_vibrations_per_cm": [4095], "bonded_neighbours_Å": {"F231": "H232 0.92", "H232": "F231 0.92"}, "bader_charges_e": {"F231": -0.72, "H232": 0.72}, "homo_lumo_gap_eV": {"r²SCAN+rVV10": 9.73, "HSE06-D3(BJ)": 10.74}}]}, "structures": {"about": "Positions in Å of the reacting groups and the atoms that hold them, with the vacuum along +z. The slab is periodic in its plane, so two bonded atoms may be printed a cell apart. The minima and saddles are r²SCAN+rVV10's.", "the path's start": "C2 4.62 9.73 13.12; C3 7.68 9.73 13.12; Si19 6.15 8.90 12.51; C42 4.61 6.21 10.58; C47 6.15 8.87 10.64; Si70 4.61 4.44 10.00; Si74 3.08 7.10 10.00; Si75 6.15 7.10 10.00; F231 6.15 7.40 13.12; H232 4.62 6.20 11.68", "the saddle": "C2 4.60 9.70 13.14; C3 7.67 9.75 13.11; Si19 6.13 9.06 12.42; C42 4.61 6.23 10.63; C47 6.15 8.88 10.63; Si70 4.61 4.51 10.04; Si74 3.13 7.06 10.03; Si75 6.08 7.05 10.02; F231 6.36 7.28 13.32; H232 7.24 6.99 13.11", "the path's end": "C2 4.61 9.69 13.14; C3 7.67 9.78 13.11; Si19 6.14 9.04 12.43; C42 4.61 6.23 10.63; C47 6.15 8.88 10.63; Si70 4.61 4.51 10.04; Si74 3.13 7.06 10.03; Si75 6.09 7.04 10.02; F231 6.57 7.32 13.31; H232 7.56 7.31 13.27"}, "notes_on_the_results": {"doubts": ["A further relaxation, which began with an unpaired electron on each lone dangling bond, lowered the surface after the step by 0.10 eV in r²SCAN+rVV10, and the values use that form. The way to it wasn't calculated, and any other state with two such bonds may be too high by about as much.", "At the saddle none of the step's own bonds is clearly forming or breaking: each is either well beyond a bond's length or little changed by the unstable mode, in which H232 moves most. So it's either a very loose saddle or that of another motion on the way, such as a group's turning. Values that rest on it are this path's, and a better path may lie lower."]}, "run_times": ["relaxations with the learned potential PET-MAD and D3(BJ) (232 atoms): 63 s on 8 vCPUs (Intel Xeon).", "search for the step's paths with the learned potential PET-MAD and D3(BJ) (232 atoms): 1,978 s on 16 vCPUs (AMD EPYC).", "r²SCAN+rVV10 relaxation in our DFT code, with the learned potential PET-MAD choosing the steps, 5 runs (230 to 232 atoms): 68 to 335 s each on 16 vCPUs (AMD EPYC, Intel Xeon).", "r²SCAN+rVV10 single point in our DFT code, with a search for lower electronic states, 8 runs (230 to 232 atoms): 173 to 476 s each on 16 vCPUs (AMD EPYC, AMD EPYC 9755, Intel Xeon).", "r²SCAN+rVV10 search for saddles and their ends in our DFT code, with the learned potential PET-MAD choosing the steps, 2 runs (232 atoms): 2,240 to 2,716 s each on 16 vCPUs (Intel Xeon).", "r²SCAN+rVV10 relaxation of a molecule in our DFT code, with the learned potential PET-MAD choosing the steps (2 atoms): 15 s on 8 vCPUs (AMD EPYC 9755).", "r²SCAN+rVV10 single point of a molecule in our DFT code, with a search for lower electronic states, 2 runs (2 atoms): 26 s each on 8 vCPUs (AMD EPYC 9755).", "rev-vdW-DF2 single point of a molecule in our DFT code, with a search for lower electronic states (2 atoms): 21 s on 8 vCPUs (AMD EPYC 9755).", "RPBE single point of a molecule in our DFT code, with a search for lower electronic states (2 atoms): 9 s on 8 vCPUs (AMD EPYC 9755).", "HSE06-D3(BJ) single point of a molecule in our DFT code, with a search for lower electronic states (2 atoms): 21 s on 8 vCPUs (AMD EPYC 9755).", "rev-vdW-DF2 single point in our DFT code, with a search for lower electronic states (232 atoms): 280 s on 16 vCPUs (Intel Xeon).", "RPBE single point in our DFT code, with a search for lower electronic states (232 atoms): 246 s on 16 vCPUs (Intel Xeon).", "HSE06-D3(BJ) single point in our DFT code, with a search for lower electronic states (232 atoms): 2,207 s on 16 vCPUs (Intel Xeon).", "r²SCAN+rVV10 single point in our DFT code, with a search for lower electronic states (232 atoms): 565 s on 32 vCPUs (Intel Xeon).", "rev-vdW-DF2 single points on 3 structures in our DFT code, with a search for lower electronic states (232 atoms): 874 s on 16 vCPUs (Intel Xeon).", "RPBE single points on 3 structures in our DFT code, with a search for lower electronic states (232 atoms): 265 s on 16 vCPUs (AMD EPYC).", "HSE06-D3(BJ) single points on 3 structures in our DFT code, with a search for lower electronic states (232 atoms): 2,528 s on 16 vCPUs (AMD EPYC).", "r²SCAN+rVV10 single points on 3 structures in our DFT code, with a search for lower electronic states (232 atoms): 1,835 s on 60 vCPUs (Intel Xeon).", "r²SCAN+rVV10 force constants by finite differences in our DFT code, 4 runs (230 to 232 atoms): 1,058 to 3,753 s each on 16 vCPUs (AMD EPYC, Intel Xeon).", "r²SCAN+rVV10 force constants by finite differences in our DFT code (2 atoms): 79 s on 8 vCPUs (AMD EPYC 9755).", "single points of a molecule or a capped cluster in HSE06-D3(BJ), ωB97M-V, r²SCAN+rVV10, in a triple-zeta basis, in our DFT code, 3 runs (42 atoms): 45 to 62 s each on 16 vCPUs (AMD EPYC).", "single points of a molecule or a capped cluster in HSE06-D3(BJ), ωB97M-V, r²SCAN+rVV10, in a triple-zeta basis, in our DFT code (2 atoms): 6 s on 8 vCPUs (Intel Xeon)."]}